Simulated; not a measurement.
{"formula": "Hf3RuPd2", "space_group": "P4/mmm", "property": "Bader charges", "method": {"name": "r²SCAN, with Bader's analysis of the density", "program": "our DFT code", "known_error": "In our tests on over 100 crystals, our DFT code's and VASP's mean charges of an element differed by 0.01 e in the median, and by about 0.3 e at most, in perchlorates, where our DFT code's match a calculation with all the electrons."}, "notes": ["Sites are numbered by element in the order of the structure's list, and are given only where an element's atoms differ by 0.05 e or more.", "A Bader charge is not an oxidation state: in a salt it's usually smaller, and in an alloy it also counts how the atoms share the space.", "Our own script averages the atoms' charges, and gives any maximum of the density on a bond between two like atoms of a non-metal or metalloid to those atoms.", "Electrons between the atoms, as in an electride, count as an atom's unless the density has a maximum there.", "The values leave out spin–orbit coupling."], "caution": "The crystal's structure or ground state is in some doubt; see the notes after the results.", "structure": {"cell": {"a": 3.215, "c": 10.273}, "sites": [["Hf", "1a", 0, 0, 0], ["Hf", "2g", 0, 0, 0.3409], ["Ru", "1d", 0.5, 0.5, 0.5], ["Pd", "2h", 0.5, 0.5, 0.1805]], "relaxed_in": "r²SCAN", "starting_structure": "a calculated one from the Alexandria database"}, "values": {"mean_charges_e": {"Hf": 1.55, "Ru": -1.65, "Pd": -1.5}, "charges_of_unlike_sites_e": {"Hf1": 1.47, "Hf2": 1.59}, "mean_basin_volumes_Å3": {"Hf": 13.9, "Ru": 21.2, "Pd": 21.6}}, "ground_state": {"method": "r²SCAN", "program": "our DFT code", "energy_above_hull_meV_per_atom": 55, "magnetic_order": "antiferromagnetic", "kind_of_order_is_decided_in_this_method": false}, "notes_on_the_results": {"notes": ["The remaining notes are on the crystal's structure and ground state.", "The magnetic order is undecided, since the lowest states are too close to rank with confidence. DFT often gives a metal weak moments that the real one lacks, so this one's may not be real."]}, "run_times": {"this_property": ["Our DFT code, r²SCAN single point with Bader charges (12 atoms, 484 k-points, spin-polarised): 37 s on 16 vCPUs (AMD EPYC)."]}}